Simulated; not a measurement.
{"formula": "Sr3Ta2VO9", "space_group": "P-3m1", "property": "Bader charges", "method": {"name": "r²SCAN+U (U = 1 eV on V), with Bader's analysis of the density", "program": "our DFT code", "known_error": "In our tests on over 100 crystals, our DFT code's and VASP's mean charges of an element differed by 0.01 e in the median, and by about 0.3 e at most, in perchlorates, where our DFT code's match a calculation with all the electrons."}, "notes": ["A Bader charge is not an oxidation state: in a salt it's usually smaller, and in an alloy it also counts how the atoms share the space.", "Our own script averages the atoms' charges, and gives any maximum of the density on a bond between two like atoms of a non-metal or metalloid to those atoms.", "The values leave out spin–orbit coupling.", "The remaining notes are on the crystal's structure and ground state.", "In our tests on oxides, the gap in r²SCAN with a U missed measured ones by 0.5 eV on average, and was about as often too wide as too narrow.", "r²SCAN+U can choose the wrong magnetic order, or give one to a crystal that really has none."], "caution": "The crystal's structure or ground state is in some doubt; see the notes after the results.", "values": {"mean_charges_e": {"Sr": 1.64, "Ta": 2.92, "V": 1.69, "O": -1.38}, "mean_basin_volumes_Å3": {"Sr": 16.4, "Ta": 8.9, "V": 8.6, "O": 13.1}}, "structure": {"cell": {"a": 5.664, "c": 6.97}, "sites": [["Sr", "1a", 0, 0, 0], ["Sr", "2d", "1/3", "2/3", 0.3393], ["Ta", "2d", "1/3", "2/3", 0.8236], ["V", "1b", 0, 0, 0.5], ["O", "3e", 0.5, 0, 0], ["O", "6i", 0.1694, 0.8306, 0.6724]], "relaxed_in": "r²SCAN+U (U = 1 eV on V)", "starting_structure": "a calculated one from the Alexandria database"}, "ground_state": {"method": "r²SCAN+U", "program": "our DFT code", "energy_above_hull_meV_per_atom": 0, "magnetic_order": "antiferromagnetic"}, "notes_on_the_results": {"notes": ["The remaining notes are on the crystal's structure and ground state.", "The lowest calculated mixture of competing phases rests on the fitted energy of V, with which that metal's compounds are usually off by 0.1 eV for each of its atoms, and seldom by over 0.3. Alloys and other metal-rich compounds of V are left out in r²SCAN+U, and one of them might lower the mixture.", "A non-collinear magnetic order, of which none was calculated, is likely to be lower."]}, "run_times": {"this_property": ["Our DFT code, r²SCAN+U single point with Bader charges (30 atoms, 96 k-points, spin-polarised): 48 s on 16 vCPUs (AMD EPYC)."]}}